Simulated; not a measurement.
{"formula": "TlPdRhF6", "space_group": "P312", "property": "electric field gradients and quadrupole couplings", "method": {"name": "r²SCAN", "program": "dft", "known_error": "In our tests on 74 crystals, none a known magnet or with a U, 83 quadrupole couplings lay typically 10% from the measured ones, but small ones can be far off, and in four salts with nearly degenerate d orbitals Fe's Mössbauer splittings were mostly 1.6 to 3 times too large."}, "notes": ["The gradients are for atoms at rest. Vzz is the tensor's principal value of largest size.", "Spin–orbit coupling is left out, which can move the gradients at and beside Tl. In our tests it moved some heavy elements' by next to nothing, and Bi's in Bi₂Se₃ by over half.", "We haven't compared a gradient at Tl with measurement, so the known error doesn't cover it.", "The gradients are those of the magnetic state, whose order, uneven filling of the orbitals or slight distortion can give a site a gradient or an asymmetry that the structure's symmetry forbids. Where it makes a site's atoms differ, the largest is given.", "The remaining notes are on the crystal's structure and ground state.", "r²SCAN can choose the wrong magnetic order, or give one to a crystal that really has none."], "caution": "Some of these results are doubtful; see the notes after them.", "structure": {"cell": {"a": 5.55, "c": 5.955}, "sites": [["Tl", "1a", 0, 0, 0], ["Pd", "1d", "1/3", "2/3", 0.5], ["Rh", "1f", "2/3", "1/3", 0.5], ["F", "6l", 0.3745, 0.0278, 0.6837]], "relaxed_in": "r²SCAN", "starting_structure": "a calculated one from the Alexandria database"}, "values": {"sites": {"Tl": {"Vzz_1e21_V_per_m2": -7.54, "asymmetry": 0.0}, "Pd": {"Vzz_1e21_V_per_m2": null}, "Rh": {"Vzz_1e21_V_per_m2": -1.51, "asymmetry": 0.0}, "F": {"Vzz_1e21_V_per_m2": 12.0, "asymmetry": 0.98}}}, "ground_state": {"method": "r²SCAN", "program": "dft", "energy_above_hull_meV_per_atom": 26, "magnetic_order": "antiferromagnetic"}, "notes_on_the_results": {"notes": ["In 10²¹ V/m², Vzz comes out as +0.23 (asymmetry 0.00) at Pd. That isn't given as a value, since it's what is left of large parts that cancel, on which our codes have disagreed.", "By Löwdin's projections, F's p orbital along the axis of Vzz holds 1.74 electrons, and the two across it 1.92 each on average. These counts move charge from anions to cations, so they compare only between sites with like neighbours, and to about 0.03 electron. In our tests an imbalance of under 0.2 electron followed the gradient poorly.", "Where the asymmetry is near 1, Vzz's sign and axis say little.", "The remaining notes are on the crystal's structure and ground state.", "Without a U, the gap in r²SCAN of a compound with moments on an open d shell can be several times too narrow."]}, "run_times": {"this_property": ["r²SCAN single point with electric field gradients (18 atoms, 196 k-points, spin-polarised): 21 s on 16 vCPUs (Intel Xeon).", "r²SCAN single point (18 atoms, 196 k-points, spin-polarised): 25 s on 16 vCPUs (Intel Xeon).", "Together these used 12 vCPU-minutes."]}}